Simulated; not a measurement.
{"material": "amorphous SiO₂/largely crystalline HfO₂ with an oxide layer of 50% Ga and 50% Ta", "family": "dipole layers between amorphous silica and largely crystalline hafnia", "design": {"dopant": "Ta", "codopant": "Ga", "share": 50}, "added_cations_1e14_per_cm2": {"Ga": 3.63, "Ta": 3.63}, "method": "Learned potentials made this structure. NEP89 quenched the two films, and PET-MAD relaxed them, and then, with every mass set to 25 u, melted the middle of the stack at 5000 K, held it at 3200 K for 4.5 ps, cooled it to 1400 K in 9 ps and then to 100 K, and relaxed it. r²SCAN at 500 eV (PAW, Γ point, dipole correction) then relaxed it for up to 12 steps, towards 0.12 eV/Å. Atoms tagged 0 stayed where the potentials put them, and those tagged 2 moved as one body. The undoped stacks' and crystalline oxides' values were calculated beforehand in the DFT code, with the same PAW files. A threshold shift is the vacuum step of a blank, which is the same stack with a layer of HfO₂, less this stack's.", "check_against_measurements": "This method missed its check: for six elements, differences between mean shifts were 0.32 V off, where 0.25 was allowed and predicting no change gives 0.44. That supports a large change's direction, and not its size. The other quantities are unchecked. No measured shift was compared for Ga.", "limits": "There is no silicon channel, gate metal or fixed charge, and the layer was put at the interface by hand. The potentials have no explicit long-range electrostatics. PET-MAD's energies favour large dipoles more than r²SCAN's do, so it probably exaggerates differences between layers. The slab's free faces can set its gap. The melt's height is fixed by an assumed volume for each oxide, which the added thickness mostly repeats.", "note": "This is one small glass. Its step scatters from glass to glass by 0.6 to 1.2 V, depending on the layer, so only the mean of many is a prediction. A state's shares are as the DFT code divides it among the atoms, and another division would give other shares.", "zero_of_the_shifts": "The blank only adds HfO₂ to HfO₂, which should shift nothing, yet its vacuum step lies 0.26 ± 0.05 V from that of the stack with no layer, for an unknown cause. So the zero of these shifts is unsure by about that much, and those from the blank were mostly more negative than the measured ones.", "threshold_shift_of_all_cells_V": {"mean": 0.022, "standard_error": 0.058, "cells": 127, "mean_from_the_stack_with_no_layer": 0.29}, "r2SCAN": {"vacuum_step_hafnia_less_silica_eV": -1.752, "slab_gap_eV": 3.716, "highest_filled_state_shares": {"Si": 0.01, "O": 0.93, "Hf": 0.03, "Ga": 0.02, "Ta": 0.01}, "lowest_empty_state_shares": {"Si": 0.0, "O": 0.37, "Hf": 0.12, "Ga": 0.01, "Ta": 0.49}, "threshold_shift_V": -0.39, "largest_force_left_eV_per_angstrom": 0.053, "dopants": {"Ga": {"effective_coordination_number": 3.99, "oxygen_bond_angstrom": 1.859, "share_of_its_oxygens_on_Si": 0.47, "share_of_its_oxygens_on_Hf": 0.47}, "Ta": {"effective_coordination_number": 5.18, "oxygen_bond_angstrom": 1.954, "share_of_its_oxygens_on_Si": 0.23, "share_of_its_oxygens_on_Hf": 0.73}}, "Si_O_Si_bridges": 42, "oxygens_on_one_Si": 12, "O_O_bonds": 0}, "structure_from_the_learned_potentials": {"cell_angstrom": [10.5, 10.5, 29.0], "elements": "Si Si O O O Si O Si Si O O Si O O Si O O O O O O Si O O Si Si Si Si O O O Si O O O O Si O Si O O O O O Si O O O Si O O Si O Si O O Si O O O Si O Si O O O O O Si O Si O Hf O Hf O O O O O O O O O Hf Hf Hf Hf O O O O O O O Hf Hf Hf O O O O O Hf Hf O O O O Hf O Hf O O O Hf O Hf Hf O Hf O O Hf O O O O Hf Hf Hf O Hf O O O O O Hf O Hf O O O O O O O Ga Ga O Ga O O O O Ga O Ta Ta O O O Ta O O Ta O", "tags": "110100111011100001001011010000100110001000000011011111000101111100111011111111111121212121222112112221222221222212122122121212212121112121111222111111111111111111111111", "positions_angstrom": [[6.906, 6.737, 11.804], [5.728, 7.514, 9.382], [6.332, 1.3, 5.071], [4.284, 0.79, 14.346], [5.314, 8.679, 8.278], [4.929, 1.329, 5.925], [5.171, 1.56, 11.861], [7.217, 3.944, 10.209], [1.7, 7.221, 10.901], [9.841, 3.925, 6.798], [5.874, 3.03, 9.818], [6.407, 1.847, 10.846], [0.138, 2.615, 11.429], [1.359, 10.039, 5.318], [8.41, 9.022, 7.265], [3.289, 8.158, 5.498], [5.456, 6.79, 6.294], [7.029, 5.34, 10.984], [3.045, 9.826, 7.51], [9.927, 9.384, 6.836], [4.518, 6.543, 9.857], [8.284, 3.799, 7.26], [1.689, 0.844, 10.322], [7.668, 2.798, 11.327], [10.483, 0.13, 5.963], [9.579, 8.118, 12.056], [7.74, 1.018, 5.845], [6.879, 6.454, 6.989], [4.402, 2.863, 6.005], [0.426, 1.409, 6.833], [2.173, 8.704, 10.321], [3.821, 6.833, 6.277], [3.861, 0.31, 5.234], [7.436, 4.554, 15.548], [5.815, 6.642, 12.975], [8.003, 7.577, 6.66], [0.567, 2.962, 7.224], [3.082, 6.84, 7.755], [0.372, 1.852, 10.074], [7.867, 2.301, 6.832], [8.279, 9.181, 8.857], [9.19, 0.723, 5.092], [6.716, 6.516, 8.608], [3.444, 5.372, 5.65], [4.472, 10.071, 8.284], [1.948, 3.514, 6.65], [9.045, 9.468, 11.34], [4.114, 10.493, 9.78], [2.856, 9.693, 5.88], [8.336, 7.147, 12.4], [1.465, 4.18, 13.469], [3.391, 5.82, 8.954], [6.426, 7.933, 10.772], [5.097, 6.923, 14.392], [8.104, 3.951, 8.851], [0.556, 2.949, 8.842], [3.469, 4.04, 6.6], [2.42, 7.124, 12.355], [7.447, 10.14, 6.627], [7.054, 0.471, 10.278], [4.808, 0.349, 12.854], [3.475, 10.05, 12.143], [8.262, 3.178, 15.174], [9.29, 2.785, 16.468], [3.98, 4.497, 8.105], [5.157, 0.792, 7.458], [2.089, 5.943, 9.943], [9.634, 0.867, 9.629], [2.752, 10.186, 10.588], [7.414, 4.981, 6.564], [8.517, 10.269, 10.048], [9.058, 7.346, 15.698], [7.46, 6.583, 19.733], [2.278, 8.891, 16.664], [7.627, 1.347, 19.762], [1.34, 6.673, 15.181], [9.492, 2.648, 20.202], [9.237, 7.893, 20.198], [0.472, 7.868, 18.299], [2.429, 0.064, 20.141], [5.794, 5.339, 20.209], [6.72, 5.564, 18.021], [2.357, 9.579, 23.921], [5.963, 7.97, 20.221], [2.355, 2.895, 22.395], [2.476, 3.747, 18.256], [5.854, 8.144, 22.401], [9.345, 9.307, 18.436], [4.105, 6.741, 21.915], [7.617, 7.927, 18.052], [9.357, 9.576, 23.925], [7.605, 9.263, 22.108], [2.354, 1.519, 23.868], [0.687, 10.412, 18.317], [5.873, 2.574, 20.323], [4.107, 0.23, 23.492], [2.324, 9.081, 18.68], [0.268, 8.388, 15.315], [2.356, 6.77, 23.87], [0.606, 9.263, 22.105], [0.608, 6.742, 21.914], [4.394, 2.901, 18.336], [0.605, 4.013, 22.102], [5.855, 2.896, 22.395], [7.606, 0.229, 23.494], [2.353, 4.328, 23.922], [7.604, 6.743, 21.914], [3.384, 5.381, 18.699], [4.104, 1.492, 21.911], [7.606, 5.479, 23.494], [0.608, 1.491, 21.909], [9.356, 2.895, 22.395], [2.161, 4.067, 16.297], [5.857, 4.324, 23.924], [9.357, 0.127, 20.011], [4.105, 5.479, 23.496], [7.607, 1.491, 21.91], [5.878, 9.346, 18.259], [0.606, 5.479, 23.493], [9.356, 6.766, 23.868], [0.664, 1.238, 19.845], [4.106, 4.013, 22.107], [9.076, 5.315, 19.819], [9.356, 8.145, 22.399], [3.862, 0.015, 18.035], [4.109, 9.266, 22.104], [9.356, 1.515, 23.864], [6.191, 10.108, 13.268], [2.357, 8.146, 22.398], [4.122, 1.328, 19.736], [0.606, 0.23, 23.491], [2.295, 7.614, 20.216], [4.258, 6.676, 19.834], [9.268, 5.273, 17.283], [5.855, 9.573, 23.929], [4.221, 8.078, 18.4], [9.356, 4.326, 23.922], [2.372, 2.637, 20.123], [0.263, 1.263, 16.27], [7.676, 0.027, 18.148], [0.335, 6.555, 19.796], [5.857, 1.513, 23.862], [7.606, 4.013, 22.105], [5.853, 6.764, 23.87], [10.352, 8.518, 13.406], [0.32, 1.583, 14.417], [4.22, 8.298, 14.414], [5.814, 0.152, 19.791], [2.774, 8.587, 13.323], [0.086, 2.916, 13.19], [1.96, 9.698, 14.486], [5.939, 3.948, 18.922], [2.327, 1.213, 16.334], [0.559, 2.482, 18.121], [9.841, 9.923, 16.333], [6.186, 7.016, 15.575], [6.324, 0.419, 14.928], [0.093, 7.303, 11.061], [3.374, 10.272, 15.918], [2.259, 5.14, 14.798], [9.058, 3.605, 13.864], [7.645, 3.059, 18.56], [5.498, 10.014, 16.292], [7.725, 6.216, 16.414], [7.285, 1.888, 15.059], [4.069, 5.66, 14.596], [9.522, 3.83, 18.413], [0.807, 4.79, 18.964]]}, "structure_after_r2SCAN": {"cell_angstrom": [10.5, 10.5, 29.0], "elements": "Si Si O O O Si O Si Si O O Si O O Si O O O O O O Si O O Si Si Si Si O O O Si O O O O Si O Si O O O O O Si O O O Si O O Si O Si O O Si O O O Si O Si O O O O O Si O Si O Hf O Hf O O O O O O O O O Hf Hf Hf Hf O O O O O O O Hf Hf Hf O O O O O Hf Hf O O O O Hf O Hf O O O Hf O Hf Hf O Hf O O Hf O O O O Hf Hf Hf O Hf O O O O O Hf O Hf O O O O O O O Ga Ga O Ga O O O O Ga O Ta Ta O O O Ta O O Ta O", "tags": "110100111011100001001011010000100110001000000011011111000101111100111011111111111121212121222112112221222221222212122122121212212121112121111222111111111111111111111111", "positions_angstrom": [[6.889, 6.696, 11.78], [5.713, 7.503, 9.376], [6.332, 1.3, 5.071], [4.221, 0.701, 14.347], [5.314, 8.679, 8.278], [4.929, 1.329, 5.925], [5.164, 1.524, 11.891], [7.212, 3.906, 10.202], [1.662, 7.193, 10.863], [9.841, 3.925, 6.798], [5.866, 2.993, 9.822], [6.391, 1.819, 10.863], [0.121, 2.58, 11.426], [1.359, 10.039, 5.318], [8.41, 9.022, 7.265], [3.289, 8.158, 5.498], [5.456, 6.79, 6.294], [7.025, 5.31, 10.952], [3.045, 9.826, 7.51], [9.927, 9.384, 6.836], [4.5, 6.536, 9.849], [8.284, 3.799, 7.26], [1.659, 0.807, 10.307], [7.654, 2.772, 11.332], [10.483, 0.13, 5.963], [9.554, 8.099, 12.034], [7.74, 1.018, 5.845], [6.879, 6.454, 6.989], [4.402, 2.863, 6.005], [0.426, 1.409, 6.833], [2.166, 8.669, 10.29], [3.821, 6.833, 6.277], [3.861, 0.31, 5.234], [7.396, 4.446, 15.552], [5.811, 6.532, 12.951], [8.003, 7.577, 6.66], [0.567, 2.962, 7.224], [3.082, 6.84, 7.755], [0.356, 1.837, 10.058], [7.867, 2.301, 6.832], [8.279, 9.181, 8.857], [9.19, 0.723, 5.092], [6.716, 6.516, 8.608], [3.444, 5.372, 5.65], [4.472, 10.071, 8.284], [1.948, 3.514, 6.65], [9.035, 9.471, 11.348], [4.094, 10.487, 9.778], [2.856, 9.693, 5.88], [8.318, 7.118, 12.368], [1.412, 4.047, 13.492], [3.377, 5.812, 8.945], [6.396, 7.907, 10.777], [5.063, 6.792, 14.352], [8.104, 3.951, 8.851], [0.556, 2.949, 8.842], [3.469, 4.04, 6.6], [2.366, 7.065, 12.319], [7.447, 10.14, 6.627], [7.032, 0.443, 10.294], [4.771, 0.294, 12.851], [3.446, 10.004, 12.125], [8.183, 3.051, 15.192], [9.224, 2.661, 16.475], [3.98, 4.497, 8.105], [5.157, 0.792, 7.458], [2.06, 5.918, 9.91], [9.603, 0.872, 9.616], [2.728, 10.154, 10.569], [7.414, 4.981, 6.564], [8.503, 10.264, 10.048], [9.036, 7.219, 15.707], [7.388, 6.437, 19.723], [2.204, 8.789, 16.648], [7.544, 1.21, 19.742], [1.31, 6.572, 15.13], [9.42, 2.513, 20.184], [9.161, 7.76, 20.18], [0.404, 7.735, 18.285], [2.352, -0.078, 20.141], [5.721, 5.199, 20.208], [6.63, 5.441, 18.011], [2.276, 9.431, 23.902], [5.895, 7.836, 20.191], [2.274, 2.747, 22.377], [2.402, 3.612, 18.239], [5.773, 7.996, 22.382], [9.27, 9.174, 18.416], [4.024, 6.593, 21.896], [7.564, 7.779, 18.024], [9.275, 9.427, 23.907], [7.523, 9.115, 22.09], [2.273, 1.371, 23.849], [0.619, 10.281, 18.312], [5.795, 2.441, 20.306], [4.026, 0.082, 23.474], [2.245, 8.951, 18.67], [0.23, 8.27, 15.305], [2.274, 6.621, 23.852], [0.524, 9.114, 22.087], [0.527, 6.594, 21.896], [4.315, 2.771, 18.325], [0.524, 3.864, 22.084], [5.774, 2.748, 22.377], [7.525, 0.08, 23.475], [2.272, 4.18, 23.903], [7.522, 6.595, 21.896], [3.293, 5.236, 18.727], [4.023, 1.344, 21.893], [7.524, 5.331, 23.476], [0.526, 1.343, 21.891], [9.274, 2.747, 22.376], [2.103, 3.997, 16.299], [5.775, 4.176, 23.906], [9.277, 0.001, 19.979], [4.024, 5.331, 23.478], [7.525, 1.343, 21.892], [5.792, 9.209, 18.265], [0.525, 5.33, 23.475], [9.274, 6.618, 23.85], [0.593, 1.106, 19.831], [4.024, 3.865, 22.089], [9.0, 5.178, 19.816], [9.274, 7.997, 22.381], [3.794, -0.113, 18.042], [4.027, 9.117, 22.086], [9.274, 1.367, 23.845], [6.139, 10.033, 13.27], [2.275, 7.997, 22.38], [4.044, 1.194, 19.727], [0.525, 0.082, 23.473], [2.217, 7.477, 20.201], [4.181, 6.54, 19.817], [9.204, 5.165, 17.304], [5.774, 9.425, 23.911], [4.137, 7.941, 18.385], [9.275, 4.178, 23.904], [2.296, 2.496, 20.106], [0.2, 1.146, 16.268], [7.586, -0.113, 18.14], [0.258, 6.423, 19.776], [5.775, 1.365, 23.844], [7.525, 3.865, 22.087], [5.771, 6.616, 23.852], [10.319, 8.454, 13.402], [0.272, 1.443, 14.417], [4.192, 8.165, 14.364], [5.735, 0.018, 19.789], [2.758, 8.506, 13.293], [0.039, 2.793, 13.197], [1.949, 9.604, 14.473], [5.864, 3.82, 18.901], [2.268, 1.12, 16.353], [0.503, 2.358, 18.11], [9.789, 9.805, 16.326], [6.14, 6.893, 15.549], [6.245, 0.3, 14.948], [0.058, 7.306, 11.015], [3.302, 10.177, 15.911], [2.23, 5.032, 14.779], [8.982, 3.414, 13.868], [7.574, 2.931, 18.553], [5.409, 9.878, 16.291], [7.673, 6.114, 16.415], [7.156, 1.796, 15.136], [4.047, 5.519, 14.55], [9.457, 3.698, 18.405], [0.732, 4.65, 18.969]]}, "run_times": ["melt and quench of 2 cells with the learned potential PET-MAD, 64 runs (168 atoms): 1,980 to 5,431 s each on 4 vCPUs (AMD EPYC, Intel Xeon).", "r²SCAN relaxation, 128 runs (168 atoms): 87 to 1,129 s each on 16 vCPUs (AMD EPYC, Intel Xeon).", "HSE06 single point, 4 runs (168 atoms): 411 to 964 s each on 16 vCPUs (AMD EPYC, Intel Xeon)."]}